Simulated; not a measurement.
{"formula": "Ni3Rh2B2", "space_group": "C2/m", "property": "orbital make-up of the electronic states", "method": {"name": "r²SCAN, with Löwdin's projections of the states", "program": "our DFT code", "known_error": "In our tests on 61 crystals, our DFT code and VASP agreed within 0.05 eV on a centre and 1 point on a share nine times in ten, but another choice of orbitals often changes a share by 10 to 60% of itself, and typically moves a centre by 0.1 eV, or by 0.3 for an early metal's d and 0.7 for a metal's p."}, "notes": ["Our DFT code projects the states on free atoms' orbitals, made orthogonal by Löwdin's method, and our own script averages over energy, so counts and shares are approximate."], "structure": {"cell": {"a": 8.263, "b": 2.83, "c": 6.524, "beta": 113.13}, "sites": [["Ni", "2a", 0, 0, 0], ["Ni", "4i", 0.1186, 0, 0.4287], ["Rh", "4i", 0.3364, 0, 0.2004], ["B", "4i", 0.344, 0, 0.7628]], "relaxed_in": "r²SCAN", "starting_structure": "a calculated one from the Alexandria database"}, "values": {"filled_shells": null, "shares_at_the_fermi_level_percent": null}, "ground_state": {"method": "r²SCAN", "program": "our DFT code", "energy_above_hull_meV_per_atom": 36, "magnetic_order": "none"}, "notes_on_the_results": {"notes": ["A run for this analysis departs from the ground state's: a moment differs by 0.16 μB. So one of the two isn't converged, or they are in different states. For that reason its figures, which follow, don't count as the crystal's values. Filled states per atom, of the shells that this analysis covers, with their centre, and in brackets their mean energies around the 10% and the 90% mark: Ni 3d, 8.8 electrons at −2.13 eV (−4.50 to −0.51); Rh 4d, 8.2 electrons at −3.01 eV (−5.84 to −0.46); B 2p, 2.6 electrons at −4.85 eV (−7.12 to −2.21). Energies are from the Fermi level, and states are counted down to −12 eV, or −17 for B 2p. A shell may have gaps between its marks, and a little weight in a distant band can pull either one far out.", "A run for this analysis departs from the ground state's: a moment differs by 0.16 μB. So one of the two isn't converged, or they are in different states. For that reason its figures, which follow, don't count as the crystal's values. States at the Fermi level, per eV and per atom of each element: Ni 3d 0.967, Rh 4d 1.460 and B 2p 0.141. So the states there are 45% Ni 3d, 46% Rh 4d, 4% B 2p and 5% in other orbitals. All the states, of both spins, per eV and atom: 0.916 at the Fermi level. Below it they average 1.258 over 0.3 eV and 1.414 over 1.5 eV, and above it 0.592 and 0.420. Within 1.5 eV of the Fermi level, and averaged over about 0.1 eV, that density is highest (1.62) at −0.85 eV. It is lowest (0.28) at the upper end of that range."]}, "run_times": {"this_property": ["Our DFT code, r²SCAN single point with density of states, 2 runs (7 atoms, 26×26×26 k-mesh for the density of states, spin-polarised): 6.8 min (14×14×14 k-mesh) and 8.6 min (21×21×21 k-mesh) on 16 vCPUs (AMD EPYC)."]}}